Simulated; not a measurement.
{"formula": "C6H8Cl4N4Pt", "space_group": "C2/c", "property": "band gap", "method": {"name": "HSE06, without phonons or spin–orbit coupling, but for the values that name the coupling", "program": "dft", "known_error": ""}, "notes": ["If this gap lies between the filled and the empty d levels of Pt, excitations within that shell can absorb light far below it.", "The change that spin–orbit coupling makes to the gap is from HSE06 made self-consistent with it.", "Coordinates of k are in the reciprocal axes of the conventional cell."], "structure": {"cell": {"a": 7.646, "b": 11.761, "c": 12.958, "beta": 94.26}, "sites": [["Pt", "4e", 0, 0.1315, 0.25], ["C", "8f", 0.0027, 0.2589, 0.4551], ["C", "8f", 0.0805, 0.3509, 0.5032], ["C", "8f", 0.1678, 0.3403, 0.3447], ["N", "8f", 0.0596, 0.2535, 0.3568], ["N", "8f", 0.1814, 0.4, 0.4324], ["H", "8f", 0.0757, 0.3835, 0.5806], ["H", "8f", 0.0861, 0.1972, 0.0169], ["H", "8f", 0.2364, 0.3593, 0.2771], ["H", "8f", 0.2367, 0.0328, 0.5552], ["Cl", "8f", 0.0726, 0.0109, 0.871], ["Cl", "8f", 0.2108, 0.6338, 0.2945]], "relaxed_in": "r²SCAN+rVV10", "starting_structure": "a measured one from the Crystallography Open Database"}, "values": {"band_gap_eV": 3.25, "gap_type": "direct", "valence_top_at": "zone-boundary point k = (0, 1, 0)", "conduction_bottom_at": "zone-boundary point k = (0, 1, 0)", "least_direct_gap_eV": 3.25, "band_gap_with_spin_orbit_eV": 3.3, "least_direct_gap_with_spin_orbit_eV": 3.3}, "ground_state": {"method": "r²SCAN+rVV10", "program": "dft", "energy_above_hull_meV_per_atom": 187, "band_gap_eV": 2.37, "band_gap_with_spin_orbit_eV": 2.41, "magnetic_order": "none"}, "run_times": {"this_property": ["HSE06 single point with band energies (46 atoms, 18 k-points, bands at 5 k-points): 25 s on 32 vCPUs (AMD EPYC).", "HSE06 single point with band energies (46 atoms, 12 k-points, bands at 1 k-point): 17 s on 16 vCPUs (AMD EPYC).", "HSE06+SOC single point with band energies (46 atoms, 12 k-points, bands at 1 k-point): 85 s on 32 vCPUs (AMD EPYC).", "Together these used 63 vCPU-minutes."]}}